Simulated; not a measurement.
{"formula": "Tl3CeBi3S8", "space_group": "R-3m", "property": "refractive index and optical absorption", "method": {"name": "r²SCAN+rVV10 by independent particles, moved to HSE06's gap, without excitons, local fields, phonons or spin–orbit coupling", "program": "dft", "known_error": "In our tests on 54 crystals with direct gaps over 1.2 eV, it missed the refractive index measured below the gap by 3% on average, while Abbe numbers were about a quarter too high, and absorption near the edge was often only half the measured."}, "notes": ["The onsets share the error of HSE06's gap. In our three tests on gaps that end in an empty f level, HSE06 without spin–orbit coupling lay 0 to 1.1 eV above the measured optical gap.", "The remaining notes are on the crystal's structure and ground state.", "r²SCAN leaves the 4f electron of trivalent Ce at the Fermi level, which can make an insulator a metal. A partly filled 4f shell has several states in r²SCAN, and a calculation can end in one that is up to 0.1 eV per atom above the lowest.", "Without spin–orbit coupling, the gap in r²SCAN+rVV10 of a compound of Pb, Bi or Po can be far wider than the real one, as it is in PbTe and Bi₂Te₃.", "With spin–orbit coupling a gap in r²SCAN+rVV10 is usually too narrow, so it needn't be nearer the real one than the gap without."], "caution": "Some of these results are doubtful; see the notes after them.", "structure": {"cell": {"a": 8.139, "c": 22.18}, "sites": [["Tl", "9d", 0.5, 0, 0.5], ["Ce", "3a", 0, 0, 0], ["Bi", "9e", 0.5, 0, 0], ["S", "6c", 0, 0, 0.2624], ["S", "18h", 0.1621, 0.8379, 0.0684]], "relaxed_in": "r²SCAN+rVV10", "starting_structure": "a calculated one from the Alexandria database"}, "values": {"refractive_index_at_long_wavelengths": 3.08, "electronic_permittivity": 9.46, "refractive_index_at_589_nm": 3.57, "refractive_index_at_589_nm_by_polarisation": {"across c": 3.59, "along c": 3.51}, "birefringence_at_long_wavelengths": 0.052, "birefringence_at_589_nm": 0.08, "abbe_number": null, "onset_of_direct_absorption_at_1_per_μm_eV": 1.61, "onset_above_band_gap_eV": 0.48, "onset_of_direct_absorption_at_10_per_μm_eV": 2.75, "direct_absorption_at_589_nm_per_μm": 3.2, "efficiency_of_an_ideal_solar_cell_0.5_μm_thick_by_direct_absorption_percent": 19.8}, "ground_state": {"method": "r²SCAN+rVV10", "program": "dft", "energy_above_hull_meV_per_atom": 32, "magnetic_order": "none"}, "notes_on_the_results": {"notes": ["Every transition is moved up by 0.63 eV, which makes the least direct gap 1.13 eV, as in HSE06. That is also its band gap.", "The transition across r²SCAN+rVV10's least direct gap, at Γ, is weak: its Kane energy 2|p|²/m is 0.05 eV, as a mean over polarisations (0.00 across c and 0.14 along c). The first transition at that point whose mean Kane energy is 1 eV or more lies 0.98 eV higher.", "Direct absorption that is under 1 per μm, but can still matter in a thick piece, begins at the least direct gap of 1.13 eV.", "Some polarisation reaches 1 per μm at 1.53 eV, and at 1.82 eV all of them do, a spread of 0.29 eV. By axis, it is first reached at 1.53 eV across c and 1.77 eV along c. In between, the strongest absorption falls back to 0.88 per μm, at 1.75 eV.", "Up to 8 eV, the mean ε₂, smoothed by 0.1 eV, has a peak of 26 at 4.2 eV.", "Light of 589 nm lies above the direct gap, so the index there is the real part of a complex one, which we haven't tested and which can change fast with the wavelength. The mean index rises by 0.2460 from 656 to 486 nm, for an Abbe number of 10.4, which doesn't count, since the crystal absorbs at or near those wavelengths.", "Sunlight (AM1.5G) offers 43.5 mA/cm² above the band gap of 1.13 eV, of which a film 500 nm thick on a mirror, with no reflection at its front, absorbs 26.2. With only the radiative loss of a perfect absorber with that gap, a film's efficiency would be 19.8%. That is as uncertain as the absorption near the edge.", "The shift exceeds the gap that it corrects, so the strength of the absorption near the edge is uncertain. If p, d or f levels of Tl and Bi form a band edge, spin–orbit coupling mixes them, which can brighten a weak or forbidden transition, though not one that parity forbids, and can shrink the spread between polarisations. r²SCAN+rVV10 misplaces the f levels of Ce, so the transitions from or to them are unreliable.", "Spin–orbit coupling, which is left out, narrows the least direct gap by 0.36 eV, and may move the onsets by as much. The absorption at 589 nm could then be much stronger. A solar cell's efficiency could be far from this one.", "The remaining notes are on the crystal's structure and ground state.", "Its Ce comes out tetravalent, with no moment, which is doubtful in a compound without N, O, F or Cl: in our tests Ce was trivalent in all 30 such compounds that had a gap and a measured structure, though most of their formulas ask for that. So the real crystal, if it exists, may have moments on Ce, and then a narrower gap or none, whatever the method's usual error."]}, "run_times": {"this_property": ["HSE06 single point with band energies (15 atoms, 50 k-points, bands at 2 k-points): 7.4 min on 16 vCPUs (Intel Xeon).", "r²SCAN+rVV10 single point with independent-particle optics (15 atoms, 108 k-points, 160 bands, k·p interpolation between the k-points): 2.5 min on 4 vCPUs (Intel Xeon).", "r²SCAN+rVV10 single point with independent-particle optics (15 atoms, 108 k-points, 1 k-point for the optics, 36 empty bands): 2.1 min on 4 vCPUs (Intel Xeon).", "Together these used 2.3 vCPU-hours."]}}